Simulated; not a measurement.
{"film": "amorphous In–Sn–Zn oxide (In:Sn:Zn = 3:1:2)", "defect": "an oxygen vacancy", "series": "Oxygen vacancies in amorphous In–Sn–Zn oxide (In:Sn:Zn = 3:1:2), from site to site", "method": "Plane-wave PAW DFT in our DFT code, at the one k-point (¼, ¼, ¼) and at the film's own fixed lattice. r²SCAN found the structures, with the middle of a smooth cutoff at 330 eV in the searches and then at 540 eV. HSE06, DD-PBE0 and HISS are single points at those structures, at 510 eV. DD-PBE0 has 1/ε∞ = 0.251 of exact exchange, by the film's calculated ε∞, and HISS is a double range-separated hybrid. An even number of electrons was relaxed without spin, and then tested for a lower magnetic state in r²SCAN, but in the hybrids only at saddles with a narrow gap. \"HSE06, relaxed\" is no single point, but has each structure converged again in HSE06. At each charge DFT relaxed starting structures about the site, and for a full shell that stayed there a learned potential proposed more. The lowest form at the site was taken, which needn't be the lowest in the cell. Where hops were searched, it then settled, step by step, into any lower minimum that it reaches with its electrons kept, either over less than 0.2 eV or, if that minimum is no hop away, by a way no higher than its lowest hop. Values are for the settled form unless they say otherwise. A vacancy lies at that O site of the perfect film which is left over when all O are matched to those by the least movement, so it can move while trapped electrons stay on some of the same metals. An ionised one often settles at another site, and its main level then includes that move. Annealing, which wasn't done, would let an ionised one find lower sites and the glass close up further about it, and so raise its levels. Where no other start held two electrons, some moved metals or an O by 1 to 3 Å to make room for them, and how fast such a form arises is unknown. A formation energy has the Fermi level at the conduction edge, counts O from ½O₂ and H from ½H₂ at rest, and has Kumagai and Oba's correction for a charge's images. A level (q/q′) is the Fermi level at which those charges tie. Levels are counted from the same method's conduction edge in the perfect cell, with its atoms at rest, so a negative one is in the gap and a positive one in the band. That edge is at Γ, from a 2×2×2 mesh. Electrons that spread over more than a quarter of the atoms are the band's, and give no value. Atoms' shares and charges, lengths and harmonic wavenumbers are r²SCAN's. A free energy adds the ideal gas and three modes for each atom that comes or goes, and no other change in the film's vibrations or edges. To see whether the glass itself had relaxed, each full shell's form was undone, with any missing O put back in the best of up to 25 holes. A form one hop away wasn't, and may include such a gain. It's the end of one of the lowest few hops, and others may end lower. A metal counts as bonded to O and to H within 2.65 and 2.45 Å for In, 2.6 and 2.35 Å for Sn and 2.5 and 2.25 Å for Zn. A bond to O is broken or made if it passes that by 0.15 Å on both sides. Coordinates are in Å from the O, the vacant site, the H or the middle of two H.", "film's_making": "The film is modelled by 6 cubic and periodic cells of 145 atoms, with no surface and no hydrogen of their own. They're fully oxidised (In at +3, Sn at +4, Zn at +2), so no cation dopes them, and they have no carriers. A learned potential cooled each from a melt, at 30 K/ps from 1,900 to 700 K, at no pressure. Its cations began mixed at random, and cells so small can't show whether they would separate. r²SCAN relaxed the cells to zero pressure, though a cube keeps a shear stress, mostly of 1 to 2 GPa, and aged them: it put a vacancy (neutral, and +2) or a proton at each O, or a hydride beside each metal atom, relaxed, undid that and relaxed again, and kept forms that were over 0.04 eV lower with no O–O or metal–metal bond. A wider search can still find lower ones. A sputtered or ALD film isn't made so, and its structure may differ.", "known_errors": "A random sample of defects was repeated, across some tens of amorphous oxides of In or Sn with various other cations. At the same structures, 34 r²SCAN levels differed in VASP by 0.03 eV, and 70 formation energies by 0.05 (root mean squares; 2 and 4% of the gap). From each method's conduction edge, 136 levels lay on average 0.53 eV higher in r²SCAN than in the RPA with G₀W₀'s edge, and 0.38 higher in HSE06 (20 and 14% of G₀W₀'s gap). DD-PBE0's and HISS's differed from the RPA's by 2 and 4% of it (root mean squares), though their gaps are 19 and 23% wider. None of those was a one-electron level, or that of a hydroxyl's own search. The following tests are of the same methods in amorphous In–Ga–Zn oxides, and not in this film. At 34 sites r²SCAN's search was repeated with twice the effort and another seed. Of their 60 forms, 49 kept their energy within 0.05 eV. Seven came out lower, by up to 0.4 eV (about 30% of r²SCAN's gap), and four higher, by up to 0.75. Forms in five compositions were relaxed again in cells eight times as large, in r²SCAN at the lower cutoff and with no new search. Some bare vacancies then gave their electrons to the band, and fell by 0.4 to 1.5 eV (30% of r²SCAN's gap or more), so the small cell can hold forms that a film wouldn't. They were all three neutral ones whose filled level lay within 0.3 eV of the conduction edge, three of 13 from there to 0.7, and seven of nine at +1 within 0.6, but none of 13 deeper forms. With electrons kept at the defect, 39 levels moved by 0.05 eV (root mean square; 4% of that gap), and 81 formation energies by 0.06, but 20 others, in which more than five atoms move over 0.5 Å, by 0.18 (15%). Where the ionised vacancy barely stays at its site, how far it settles depends on the search. ", "lab_check": "Nothing that this method gives for defects in this film has been checked against measurements. Against six measured amorphous oxides with Sn or Mg, HSE06's gaps were on average 31% too narrow, and HISS's and DD-PBE0's 12 and 15% off (root mean squares). What follows is of the same method in oxides of In, Ga and Zn alone. We found no measured thermodynamic level or formation energy of this defect in an amorphous film, so those and their trends with composition are unchecked. In crystalline ZnO, each method makes the vacancy deep, with no stable +1 charge, as is observed. Its filled level's depth there was 32% (1.0 eV) less than its absorption peak's energy in HSE06, which misses our bar of 0.8 eV, and 9 to 11% less in DD-PBE0 and HISS. With no bar set, 53 neutral vacancies' filled levels in amorphous InGaZnO₄ were compared with the mean optical depths of states in two sorts of transistor, which were put down to vacancies only by comparison with DFT. On average HSE06's were 17 and 31% too shallow, DD-PBE0's 36 and 13% too deep, and HISS's within 15%. HSE06's gap of amorphous InGaZnO₄ is 21% under measured ones, and DD-PBE0's and HISS's are 8 to 9% over.", "cell": {"atoms": "In30 Sn10 Zn20 O85", "side_Å": 12.25, "film's_density_g/cm³": 6.55}, "site": "cell 4, site 136 (InSn2), an O that was chosen at random, apart from its cell's others", "that_O_in_the_perfect_film": {"its_metals_(and_how_many_O_each_has)": "Sn at 2.05 Å (6 O), Sn at 2.08 Å (5 O), In at 2.21 Å (6 O)", "Bader_charge_e": -1.29, "electron's_potential_energy_over_the_mean_at_O_eV": 0.08, "atoms_within_3.5_Å_xyz": "O 0.00 0.00 0.00; Sn -0.54 0.06 -1.98; Sn -0.82 0.87 1.70; In 0.58 -1.98 0.79; O -0.03 -0.83 2.48; O -2.34 -0.49 -1.47; O 1.76 2.22 -0.59; O 1.33 0.07 -2.68; O -0.89 2.76 0.92; O -1.42 -2.58 0.83; O -2.68 0.17 1.51; O -0.77 2.08 -2.15; O -0.53 -2.32 -1.96; O 2.08 -2.15 -0.82; Sn 0.10 3.32 -0.84"}, "cell's_gap_eV": {"r²SCAN": 1.01, "HSE06": 2.08, "DD-PBE0": 2.78, "HISS": 2.96, "HSE06, relaxed": 2.17}, "calculated_static_permittivity_in_the_correction": 14.7, "charges": [{"charge": "+2", "starting_structures": "25", "film's_change": {"furthest_move": "O by 0.80 Å", "move_over_0.5_Å": "2 O", "bonds_broken": "1 In–O"}, "atoms_within_3.5_Å_xyz": "O -1.87 -0.39 -0.86; O 0.40 -0.51 2.04; Sn -0.91 0.97 1.94; Sn -0.66 -0.05 -2.33; In 0.63 -2.28 0.87; O 1.65 2.05 -0.55; O -0.84 2.68 0.93; O 2.01 -2.07 -0.79; O 1.27 0.04 -2.75; O -1.40 -2.57 0.90; O -0.81 1.98 -2.22; O -0.54 -2.28 -2.04; O -2.71 0.19 1.66; Sn 0.07 3.26 -0.91", "formation_energy_eV": {"r²SCAN": 2.49, "HSE06": 2.58, "DD-PBE0": 3.21, "HISS": 3.68, "HSE06, relaxed": 2.66}, "of_which_the_images'_correction_in_r²SCAN_eV": 0.43}, {"charge": "+1", "starting_structures": "4, of which 4 gave electrons to the conduction band", "no_form": "r²SCAN found none here, and the hybrids weren't tried."}, {"charge": "0", "starting_structures": "31, of which 14 gave electrons to the conduction band", "trapped_electrons": {"of_the_highest_filled_level": "Sn with 3 O has 11% (and gains 0.97 e), Zn with 5 O has 9% (and gains 0.00 e)", "closest_of_those_metals": "Sn–Zn at 5.07 Å, against 4.08 in the perfect film"}, "film's_change": {"furthest_move": "Sn by 0.85 Å", "move_over_0.5_Å": "1 Sn and 1 O", "bonds_broken": "2 Sn–O"}, "atoms_within_3.5_Å_xyz": "Sn -0.27 0.31 -1.21; Sn -0.80 0.95 1.74; O 0.39 -0.62 2.20; In 0.65 -2.28 0.90; O -2.13 -0.47 -1.41; O 1.65 2.14 -0.59; O 1.19 0.06 -2.59; O -1.39 -2.53 0.87; O -2.62 0.15 1.50; O 2.04 -2.14 -0.74; O -0.79 2.10 -2.09; O -0.90 2.82 0.92; O -0.49 -2.57 -1.93", "trapped_electrons'_Kohn–Sham_level_eV": {"r²SCAN": -0.75, "HSE06": -1.42, "DD-PBE0": -2.09, "HISS": -2.06, "HSE06, relaxed": -1.44}, "formation_energy_eV": {"r²SCAN": 3.5, "HSE06": 3.21, "DD-PBE0": 3.23, "HISS": 3.59, "HSE06, relaxed": 3.22}}], "level_(+2/0)_from_the_conduction_edge_eV": {"r²SCAN": 0.5, "HSE06": 0.31, "DD-PBE0": 0.01, "HISS": -0.05, "HSE06, relaxed": 0.28}, "stable_charge_at_the_conduction_edge,_before_any_hop": {"r²SCAN": "+2", "HSE06": "+2", "DD-PBE0": "+2", "HISS": "0", "HSE06, relaxed": "+2"}, "those_methods_agree_on_it": false, "note_on_the_runs": "A run of rough relaxations has up to four, with the time of all and the steps of the longest.", "run_times": ["rough r²SCAN relaxations of a search, in our DFT code, 23 runs (144 to 145 atoms): 50 to 1,306 s each on 4 vCPUs (AMD EPYC, Intel Xeon).", "relaxations with a learned potential, and not DFT, 2 runs (144 atoms): 6 s each on one shared H100.", "r²SCAN relaxation and single point, in our DFT code, 3 runs (144 to 145 atoms): 116 to 330 s each on 8 vCPUs (AMD EPYC, Intel Xeon).", "single points in HSE06, DD-PBE0, HISS, with the search for lower states, in our DFT code, 3 runs (144 to 145 atoms): 33 to 57 s each on one H100.", "HSE06 relaxation and single point, in our DFT code, 3 runs (144 to 145 atoms): 20 to 22 s each on one H100.", "the molecule O₂ in each method, in our DFT code (2 atoms): 559 s on 8 vCPUs (Intel Xeon).", "r²SCAN force constants by finite differences, in our DFT code (145 atoms): 161 s on 8 vCPUs (AMD EPYC).", "single points in r²SCAN, HSE06, DD-PBE0, HISS, with the search for lower states, in our DFT code (145 atoms): 108 s on one H100.", "single points in HSE06, with the search for lower states, in our DFT code (145 atoms): 38 s on one H100."]}